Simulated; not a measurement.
{"formula": "KCr5O8", "space_group": "C2/m", "property": "magnetic ordering temperature, exchange couplings and magnons", "method": {"name": "r²SCAN linear response, with a classical Monte Carlo", "program": "The DFT code and UppASD 6.0.2"}, "notes": ["The spins are turned slightly, with all the electrons free to relax, and the energy is mapped on E = −Σ J e·e over pairs of unit vectors, so a positive J favours parallel spins.", "The magnons are from linear spin-wave theory without anisotropy.", "The response leaves out the U with which the crystal was relaxed.", "The Curie–Weiss temperature is much rougher than an ordering temperature, and can have the wrong sign where couplings compete.", "A coupling's neighbours are the number of such pairs that an atom of its first site has, on average.", "With the same couplings, quantum spins S would have mean-field and Curie–Weiss temperatures (S + 1)/S times as large as these classical ones.", "An element's sites are numbered as they come in the structure.", "The remaining notes are on the crystal's structure and ground state.", "In our tests on oxides, the gap in r²SCAN with a U missed measured ones by 0.5 eV on average, and was about as often too wide as too narrow.", "r²SCAN+U can choose the wrong magnetic order, or give one to a crystal that really has none."], "structure": {"cell": {"a": 14.878, "b": 2.962, "c": 7.322, "beta": 106.11}, "sites": [["K", "2a", 0, 0, 0], ["Cr", "2d", 0, 0.5, 0.5], ["Cr", "4i", 0.1585, 0, 0.4611], ["Cr", "4i", 0.2039, 0, 0.8343], ["O", "4i", 0.079, 0, 0.6354], ["O", "4i", 0.2665, 0, 0.3496], ["O", "4i", 0.3262, 0, 0.0234], ["O", "4i", 0.4147, 0, 0.6701]], "relaxed_in": "r²SCAN+U (U = 1 eV on Cr)", "starting_structure": "a calculated one from the Open Quantum Materials Database"}, "values": {"neel_temperature_K": 149, "mean_field_temperature_K": 330, "curie_weiss_temperature_K": -304, "model_keeps_the_order": true, "magnon_bandwidth_meV": 65, "fastest_magnon_speed_km_per_s": 11, "slowest_magnon_speed_km_per_s": 6.1, "mean_spins_with_what_they_induce_μB": {"Cr1": 2.9, "Cr2": 2.86, "Cr3": 2.89}, "chief_couplings": [{"pair": "Cr2–Cr3", "distance_Å": 2.63, "neighbours": 1, "spins": "opposed", "J_meV": -51.8}, {"pair": "Cr2–Cr3", "distance_Å": 3.68, "neighbours": 2, "spins": "parallel", "J_meV": 2.2}, {"pair": "Cr3–Cr3", "distance_Å": 2.85, "neighbours": 2, "spins": "opposed", "J_meV": -8.7}, {"pair": "Cr3–Cr3", "distance_Å": 2.96, "neighbours": 2, "spins": "parallel", "J_meV": 1.3}, {"pair": "Cr1–Cr2", "distance_Å": 2.87, "neighbours": 4, "spins": "opposed", "J_meV": -13.8}, {"pair": "Cr1–Cr1", "distance_Å": 2.96, "neighbours": 2, "spins": "parallel", "J_meV": -7.3}, {"pair": "Cr2–Cr2", "distance_Å": 2.96, "neighbours": 2, "spins": "parallel", "J_meV": 0.0}, {"pair": "Cr2–Cr2", "distance_Å": 3.01, "neighbours": 2, "spins": "opposed", "J_meV": -11.5}]}, "ground_state": {"method": "r²SCAN+U", "program": "dft", "energy_above_hull_meV_per_atom": 20, "magnetic_order": "antiferromagnetic"}, "notes_on_the_results": {"notes": ["In this calculation it is an insulator.", "All of one atom's couplings add up to: Cr1 +39.7, Cr2 +105, Cr3 +76.8 meV. In such a sum each counts as positive where it favours this order. The model fades them out between 7 and 14 Å, and each sum is of the faded ones, though the chief couplings are given whole. In the model, parallel spins lie 80 meV per spin above this order, with the structure held.", "In the model this order is stable against every small turn, so no spiral, canting or other order lies lower.", "The response is on a k-mesh of 72 points, with a smearing of 0.05 eV.", "For Cr, Mn, Fe and Ni, r²SCAN's couplings are usually too strong (judging by Alaei et al., arXiv:2504.15764). Classical spins order too low, which partly hides that in the temperature."]}, "run_times": {"this_property": ["r²SCAN single point (28 atoms, 60 k-points, spin-polarised, light settings): 13 s on 16 vCPUs (Intel Xeon).", "r²SCAN single point with exchange couplings (28 atoms, 72 k-points, spin-polarised): 6.5 min on 16 vCPUs (Intel Xeon).", "UppASD, classical Heisenberg Monte Carlo temperature scan with the model's ground state and spin waves (10 spins and 1,870 couplings per cell, supercells of some thousands of spins): 3.5 min on 2 vCPUs (AMD EPYC).", "Together these used 1.9 vCPU-hours."]}}